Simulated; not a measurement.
{"kind": "the pinning of a ferroelectric domain wall by a point defect", "material": "AlN", "phase": "wurtzite (P6₃mc), whose non-polar parent has flat hexagonal layers. That phase is assumed, and needn't be the stable one, nor switch in practice", "condition": "on its own relaxed lattice", "wall": "180° wall on (10-10), the zigzag inversion boundary IDB*", "defect": "Ce in place of Al, with a charge of +1", "site": "at (0.333, 0.667, 0) of the non-polar parent's cell", "method": "Plane-wave PAW DFT at 0 K, with no applied field and no zero-point energy, in our DFT code, whose builds are named with the runs below. The main method is r²SCAN+rVV10, on whose forces the structures were relaxed. The periodic cell has 216 sites and two walls, and is 24 Å long. Its vectors are held at the clean cell's, midway through a step. The defect repeats every 9.3 Å along the wall, one to 93 Å², and every energy is for that area. A uniform background balances its charge, with no correction. Its images make a charged sheet, whose field can attract a wall that is more polarisable than a domain. One wall was put at 4 places, 2.7 Å apart. At each, the defect began on its own site, wherever the switching had carried that, and its diffusion wasn't searched. Deep in a domain the defect lies 7.2 Å or more from either wall. Each time DFT relaxed it, the learned potential PET-MAD then relaxed 11 shaken copies, and DFT tried the lowest other forms that it found, and those from the wall's other places, if any. A wall's stated distance leaves out any slide or lean of under a fifth of a step. At its lowest place, the host's moves and any empty site count from a clean cell whose wall lies only about there, which can shift them by 0.1 Å or more. A climbing elastic band joins each place to the next. It began on the clean wall's path, and on another too where PET-MAD found a lower one from other orders of the moving rows. The wall was held flat, so that all the rows of atoms in one plane reverse together, and PET-MAD proposed the band's steps. A wall that moves row by row meets lower barriers. The values in r²SCAN, PBEsol, LDA and HSE06 are single points on the main method's structures, stretched to each one's own lattice, which tend to agree better than separate relaxations would. Our DFT code's energies are on a shifted 2×2×1 k-mesh, at a cutoff of 540 eV (510 in HSE06). Its search for lower electronic states was on for each of those points, which were closed shells, without spin.", "numerical_checks": "For 55 cases in AlN, GaN and ZnO, a cell of 1.5 or 2 times the area, with longer columns, changed 54 bindings by 0.012 eV on average (7% of their mean size, and 0.15 eV at most, though some under 0.04 eV rose by half or more), and one by 0.22 eV, or 46% (GaN's N vacancy with a charge of +3, which took another form in the wider cell). But the barrier through the defect, less the clean wall's, fell in 46 of the 47 that have one, on average by about 100% of its mean size, and in nine enough to change its sign. For three defects in PbTiO₃, at 2.25 times the area, those two changes were 27% and 87%. For six at HfO₂'s Pbca wall, at twice the area, they were 7% and 104%, and for a charged vacancy the second changed sign. At another of HfO₂'s (010) walls three bindings fell by 8 to 38%, most for a charged vacancy that had held the wall partway through a step. So barriers, and such bindings, hold only for the cell that is named. Other walls of fluorites, and the niobates, hadn't been compared so. In 16 cases VASP's bindings on the same structures differed by 4% on average. Three times as many shaken copies changed none of 15 defects in AlN, HfO₂ and PbTiO₃ by over 1 meV, but shakes can miss a lower form altogether. Only fluorites can have had such starts, and the method says if they did. ", "series": ["The 180° wall on (10-10), the zigzag inversion boundary IDB*, in AlN, on its own relaxed lattice, with a defect at (0.333, 0.667, 0) of the non-polar parent's cell, in a supercell of 216 sites, changing the defect"], "lab_check": "No measured barrier or binding energy was found, nor any directly measured wall energy, so those are unchecked. The main method met five of six marks on walls' structure and gap, which were set beforehand. At GaN's (10-10) wall one domain's Ga layers lie 7.5 pm along c from the other's N layers, against a measured 8 ± 1 (7% less), and the wall expands by 4.7 pm, against 0 ± 4, which is the miss (1.7% of the planes' spacing; Labat et al., doi:10.1021/acsnano.5b03857). That plane is lower than (11-20), as is seen. The gap there is unchanged within 0.4%, where luminescence suggests a fall of 0.55% (arXiv:1607.04036). That met its mark only barely, so small changes of a gap shouldn't be trusted. In GaN with 31% Sc, the steps between facing columns are 2% larger for the metals, and 15% smaller for N, than those imaged in a film that its authors modelled at that share (arXiv:2312.08645).", "frame": "The wall lies in the xy plane, with the domain A above it and B below, and a step moves it upwards, so that B grows. From the non-polar parent, A's cations are shifted against its anions towards +x, and B's towards −x, and at a 90° wall both towards +z as well. A row is a line of atoms along x.", "meanings": "The binding energy is how far the lowest of the wall's places lies below the defect deep in the domain that it prefers. It's about zero or negative for a defect that repels the wall. The highest climb is the largest rise from any place to a later one as the wall passes, where steps beyond those calculated are taken to have the clean barrier.", "binding_energy_eV": {"r²SCAN+rVV10": 0.068, "r²SCAN": 0.063, "PBEsol": 0.114, "LDA": 0.112, "HSE06": 0.06}, "energy_deep_in_B_less_that_deep_in_A_eV": {"r²SCAN+rVV10": 0.0, "r²SCAN": 0.0, "PBEsol": 0.0, "LDA": 0.0, "HSE06": 0.001}, "clean_wall's_barrier_eV": {"r²SCAN+rVV10": 3.109, "r²SCAN": 3.11, "PBEsol": 2.868, "LDA": 2.976, "HSE06": 3.071}, "barrier_of_the_step_through_the_defect_upwards_and_downwards_eV": {"r²SCAN+rVV10": [2.986, 2.87], "r²SCAN": [2.979, 2.869], "PBEsol": [2.749, 2.613], "LDA": [2.861, 2.72], "HSE06": [2.879, 2.798]}, "highest_climb_to_pass_the_defect_upwards_and_downwards_eV": {"r²SCAN+rVV10": [3.213, 3.177], "r²SCAN": [3.206, 3.173], "PBEsol": [3.019, 2.981], "LDA": [3.127, 3.088], "HSE06": [3.167, 3.131]}, "agreement": "The methods agree on the sign of the defect's binding energy to the wall, and span 47% of the largest value. The methods agree on the sign of the barrier of the step through the defect, as the mean of its two directions, less the clean wall's, and span 22% of the largest value. The methods agree on the sign of the highest climb to pass the defect, in the harder direction, less the clean wall's barrier, and span 37% of the largest value.", "as_the_wall_passes": {"states": ["defect deep in A", "wall 3.6 Å below the defect", "top of band 1", "wall 0.9 Å below the defect", "top of band 2", "wall 1.8 Å above the defect", "top of band 3", "wall 4.5 Å above the defect", "defect deep in B"], "energies_eV": {"r²SCAN+rVV10": [0.0, 0.0, 2.912, -0.068, 2.918, 0.049, 3.145, -0.012, 0.0], "r²SCAN": [0.0, -0.001, 2.914, -0.063, 2.916, 0.047, 3.143, -0.012, 0.0], "PBEsol": [0.0, 0.005, 2.685, -0.114, 2.635, 0.022, 2.906, -0.011, 0.0], "LDA": [0.0, 0.004, 2.774, -0.112, 2.749, 0.03, 3.015, -0.011, 0.0], "HSE06": [0.0, 0.009, 2.892, -0.06, 2.819, 0.021, 3.107, -0.011, 0.001]}}, "in_r²SCAN+rVV10": {"clean_wall_energy_mJ_per_m2": 257, "single_domain": {"lattice_Å": {"a": 3.104, "c": 4.973}, "change_of_polarisation_as_the_wall_passes_by_Berry_phases_µC_per_cm2": 269.7}, "deep_in_A": {"Ce in place of Al": {"distances_to_the_nearest_counter_ions_Å": [2.15, 2.15, 2.16, 2.22, 2.91], "Bader_charge": 2.02}, "furthest_move_of_a_host_atom": "N, by 0.31 Å"}, "deep_in_B": {"Ce in place of Al": {"distances_to_the_nearest_counter_ions_Å": [2.15, 2.15, 2.16, 2.22, 2.91], "Bader_charge": 2.02}, "furthest_move_of_a_host_atom": "N, by 0.31 Å"}, "at_the_lowest_of_the_wall's_places": {"Ce in place of Al": {"distances_to_the_nearest_counter_ions_Å": [2.14, 2.14, 2.15, 2.32, 2.66], "Bader_charge": 2.03}, "furthest_move_of_a_host_atom": "N, by 0.35 Å"}}, "from_the_last_filled_level_to_the_first_empty_one_on_the_k-mesh_deep_in_A_deep_in_B_and_at_the_lowest_place_eV": {"about": "The charged sheet bends the bands across this cell, which can narrow these by 1 eV or more, and in a squat cell its images can widen them. So they're neither the crystal's gap nor a lone defect's level.", "r²SCAN+rVV10": [1.83, 1.83, 1.94], "HSE06": [3.22, 3.22, 3.32], "with_the_walls_and_no_defect": {"r²SCAN+rVV10": 5.5, "HSE06": 6.26}}, "structure_in_r²SCAN+rVV10": {"about": "The atoms within 3.9 Å of the defect at the lowest of the wall's places, in Å from it.", "atoms": ["Ce 0.000 0.000 0.000", "N 0.305 -0.001 -2.118", "N -0.413 1.784 1.116", "N -0.413 -1.785 1.116", "N 2.315 -0.001 0.003", "N -2.661 -0.001 0.096", "Al 2.217 -0.001 -1.891", "Al -2.300 1.642 1.036", "Al -2.300 -1.644 1.036", "Al 0.290 3.167 0.104", "Al 0.290 -3.168 0.104", "Al -0.376 1.598 -2.792", "Al -0.376 -1.600 -2.791", "Al 0.283 1.601 2.847", "Al 0.283 -1.603 2.846", "Al 2.811 1.555 0.948", "Al 2.810 -1.557 0.948", "Al -2.871 -0.001 -1.832", "N 0.192 3.079 -1.784", "N 0.192 -3.081 -1.784", "N -0.313 -0.001 3.643", "N 2.203 3.099 0.082", "N 2.203 -3.101 0.082", "N 2.176 1.551 2.736", "N 2.176 -1.552 2.737", "N -2.261 1.553 -2.672", "N -2.261 -1.555 -2.672"]}, "run_times": ["r²SCAN+rVV10 relaxation of the unit cell in our DFT code, with starts or steps proposed by the learned potential PET-MAD, and its Berry phases (4 atoms): 26 s on 8 vCPUs (AMD EPYC).", "r²SCAN+rVV10 relaxations and elastic bands of a clean wall in our DFT code, with starts or steps proposed by the learned potential PET-MAD (36 atoms): 259 s on 8 vCPUs (AMD EPYC).", "r²SCAN+rVV10 single points in our DFT code, with a search for lower electronic states, 2 runs (36 to 216 atoms): 39 to 346 s each on 8 vCPUs (AMD EPYC).", "r²SCAN+rVV10 relaxations and elastic bands of the clean wall in the defect's cell, in our DFT code, with starts or steps proposed by the learned potential PET-MAD (216 atoms): 1,138 s on 16 vCPUs (AMD EPYC).", "r²SCAN+rVV10 relaxations of the defect with the wall at one place, in our DFT code, with starts or steps proposed by the learned potential PET-MAD, 6 runs (216 atoms): 144 to 385 s each on 16 vCPUs (AMD EPYC, Intel Xeon, Intel Xeon 6975P-C).", "r²SCAN+rVV10 relaxations in our DFT code, where the defect's forms at the wall's places differed, from each other's (216 atoms): 55 s on 16 vCPUs (AMD EPYC).", "r²SCAN+rVV10 elastic bands of one step of the wall, in our DFT code, with starts or steps proposed by the learned potential PET-MAD, 3 runs (216 atoms): 2,241 to 3,264 s each on 16 vCPUs (Intel Xeon, Intel Xeon Platinum 8259CL).", "r²SCAN relaxation of the unit cell in our DFT code, with starts or steps proposed by the learned potential PET-MAD, and its Berry phases (4 atoms): 22 s on 8 vCPUs (AMD EPYC).", "r²SCAN single points in our DFT code, with a search for lower electronic states (216 atoms): 166 s on 8 vCPUs (AMD EPYC).", "PBEsol relaxation of the unit cell in our DFT code, with starts or steps proposed by the learned potential PET-MAD, and its Berry phases (4 atoms): 20 s on 8 vCPUs (AMD EPYC).", "PBEsol single points in our DFT code, with a search for lower electronic states (216 atoms): 149 s on 8 vCPUs (AMD EPYC).", "LDA relaxation of the unit cell in our DFT code, with starts or steps proposed by the learned potential PET-MAD, and its Berry phases (4 atoms): 17 s on 8 vCPUs (AMD EPYC).", "LDA single points in our DFT code, with a search for lower electronic states (216 atoms): 111 s on 8 vCPUs (AMD EPYC).", "HSE06 relaxation of the unit cell in our DFT code, with starts or steps proposed by the learned potential PET-MAD (4 atoms): 19 s on 8 vCPUs (AMD EPYC).", "HSE06 single points in our DFT code, with a search for lower electronic states (216 atoms): 57 s on one H200.", "r²SCAN+rVV10 single points in our DFT code, with a search for lower electronic states (216 atoms): 1,397 s on 16 vCPUs (AMD EPYC).", "r²SCAN single points in our DFT code, with a search for lower electronic states (216 atoms): 1,323 s on 16 vCPUs (AMD EPYC 9755).", "PBEsol single points in our DFT code, with a search for lower electronic states (216 atoms): 1,685 s on 16 vCPUs (Intel Xeon).", "LDA single points in our DFT code, with a search for lower electronic states (216 atoms): 856 s on 16 vCPUs (Intel Xeon).", "HSE06 single points in our DFT code, with a search for lower electronic states (216 atoms): 16,399 s on 16 vCPUs (Intel Xeon Platinum 8259CL)."]}